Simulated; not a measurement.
{"formula": "K2PbAs2O7", "space_group": "R32", "property": "relaxed structure and formation energy", "method": {"name": "r²SCAN", "program": "dft", "known_error": "On oxides and halides in our tests, it missed measured formation enthalpies by 0.07 eV per atom and volumes by 1% on average. Its competing phases and elements may have used any of our builds. Put on one zero, their energies agreed within 0.13 meV per atom in nine of ten, but about one magnetic run in fifty ended in another state."}, "notes": ["The values with spin–orbit coupling rest on a further run, with no atom moved. All the others leave it out. In our tests on four compounds of Pb, formation energies lay 0.12 eV per atom below measured enthalpies on average without the coupling, and 0.03 below with it.", "The hull is built from a list of measured and predicted phases of these elements, in the same method. Most of those were relaxed by a learned potential and then loosely by DFT, which in a few left the potential's cell as it was.", "Without spin–orbit coupling, which lowers free atoms of Tl, Pb, Bi and Po, the cohesive energy is too high.", "A label such as O1 counts that element's sites, in the structure's order.", "The formation energy is relative to bcc K, fcc Pb, black As (not its usual form) and O₂ molecules.", "Our list of phases has no other structure of this formula, so none was compared.", "The gap in r²SCAN is typically 20 to 30% too narrow, by our tests.", "With spin–orbit coupling a gap in r²SCAN is usually too narrow, so it needn't be nearer the real one than the gap without."], "values": {"formation_energy_eV_per_atom": -1.577, "energy_above_hull_meV_per_atom": 85, "cohesive_energy_eV_per_atom": 4.09, "band_gap_eV": 3.65, "gap_is_direct": true, "least_direct_gap_eV": 3.65, "density_g_per_cm3": 4.22, "volume_Å3_per_atom": 17.93, "magnetic_order": "none", "formation_energy_with_spin_orbit_eV_per_atom": -1.546, "band_gap_with_spin_orbit_eV": 3.5, "least_direct_gap_with_spin_orbit_eV": 3.5, "dimensions_of_bonding": 3, "is_polar": false, "nearest_neighbours_Å": {"As–O": 1.67, "Pb–O": 2.54, "K–O": 2.7}, "neighbours": {"K": "9 O (3 at 2.70, 3 at 3.30 and 3 at 3.37 Å) [3 more O at 3.82 Å]", "Pb": "6 O at 2.54 Å [distorted PbO₆ trigonal prism]", "As": "4 O (3 at 1.67 and 1 at 1.76 Å) [AsO₄ tetrahedron, angles 101 to 116°]", "O1": "2 As at 1.76 Å (180° apart) and 6 K at 3.37 Å", "O2": "1 As at 1.67 Å, 1 Pb at 2.54 Å and 2 K at 2.70 and 3.30 Å"}, "shortest_distances_of_other_pairs_Å": {"K–K": 3.52, "K–As": 3.52}, "lowest_mixture_of_other_formulas": [{"formula": "KPb4(AsO4)3", "space_group": "P6_3", "share_of_atoms": 0.417, "formation_energy_eV_per_atom": -1.537, "structure_is_from": "the Materials Project"}, {"formula": "K5As3O10", "space_group": "P2_12_12_1", "share_of_atoms": 0.375, "formation_energy_eV_per_atom": -1.796, "structure_is_from": "the Materials Project"}, {"formula": "KAsO3", "space_group": "Pbcn", "share_of_atoms": 0.208, "formation_energy_eV_per_atom": -1.671, "structure_is_from": "the Materials Project"}], "energy_above_that_mixture_meV_per_atom": 85}, "structure": {"cell": {"a": 5.75, "c": 22.541}, "sites": [["K", "6c", 0, 0, 0.1927], ["Pb", "3a", 0, 0, 0], ["As", "6c", 0, 0, 0.4217], ["O", "3b", 0, 0, 0.5], ["O", "18f", 0.0301, 0.4048, 0.2596]], "relaxed_in": "r²SCAN", "before_relaxation": {"source": "a calculated one from the Alexandria database", "space_group": "R32", "cell": {"a": 5.939, "c": 22.814}, "sites": [["K", "6c", 0, 0, 0.205], ["Pb", "3a", 0, 0, 0], ["As", "6c", 0, 0, 0.4213], ["O", "3b", 0, 0, 0.5], ["O", "18f", 0.0297, 0.4166, 0.261]]}}, "notes_on_the_results": {"notes": ["DFT reaches this structure both by itself and after a learned potential has taken the relaxation's first steps. No distortion of lower symmetry was looked for, except any that an order of spins or orbitals brings, so the crystal may be unstable against one.", "Through its 6 O, Pb shares corners with 6 As. Through its 4 O, As shares corners with 3 Pb and 1 As (As–O–As 180°). That count leaves out K.", "No moments survive from a start with parallel spins.", "The band gap is direct, at the zone-boundary point k = (0, 0, 1.5). Here k is in the reciprocal axes of the conventional cell."]}, "run_times": {"relaxation_and_ground_state": ["The learned potential PET-MAD, first guess at the structure, which DFT may not use (12 atoms): 10 s on 4 vCPUs (Intel Xeon).", "r²SCAN single point, 4 runs (12 atoms): from 8 s (36 k-points) to 22 s (196 k-points) on 4 vCPUs (Intel Xeon), summing to 64 s.", "r²SCAN relaxation, 2 runs (12 atoms, 7 steps): 17 s (36 k-points) and 19 s (49 k-points) on 4 vCPUs (Intel Xeon).", "r²SCAN single point with band energies, 2 runs (12 atoms, 49 k-points): 12 s (bands at 11 k-points) and 23 s (bands at 48 k-points) on 4 vCPUs (Intel Xeon).", "r²SCAN+SOC single point with band energies (12 atoms, 36 k-points, bands at 7 k-points): 23 s on 4 vCPUs (Intel Xeon).", "r²SCAN+SOC single point with band energies (12 atoms, 36 k-points, with a search for the band edges over many further k-points): 21 s on 16 vCPUs (Intel Xeon).", "Together these used 17 vCPU-minutes."]}}